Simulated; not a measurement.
{"subject": "Segregation of C to the coincidence interface of Mo(110) with Al-terminated α-Al2O3(0001)", "series": ["Guests at the coincidence interface of Mo(110) with Al-terminated α-Al2O3(0001), in which the guest changes", "C at the interfaces of Mo (bcc), in which the other material or the faces that meet changes"], "method": "Plane-wave PAW r²SCAN, at a cutoff of 540 eV, with no spin–orbit coupling, zero-point energy or entropy. The periodic cell has 150 sites and one guest for every 0.77 nm² of the interface, 8.2 Å from its images. Its size is fixed, and its second interface, whose atoms are held, is 13.8 Å away across the Mo. The learned potential PET-MAD proposed forms at the interface from 86 starts. r²SCAN relaxed 7 of those forms, mostly the likeliest to be lowest. The perfect crystal, in a cell of 128 sites, was searched likewise. The starts had the guest both on sites and in holes, and an atom that it replaces goes to the perfect crystal. A guest beside a vacancy wasn't tried, and a large one may lie lower there. Nor was it tried on the sites of the Al2O3 or inside that, where it may lie lower. Relaxations ran to 0.015 eV/Å, looser than the program's default, on 5 k-points with a Gaussian smearing of 0.25 eV. Each energy is a single point on 31 k-points, at a smearing of 0.15 eV, with a search for lower electronic states, extrapolated to no smearing. In those the program solves a few k-points and interpolates to the rest, which isn't its default, and the search's trials take a coarser mesh. The other cells' meshes are about as dense. The other methods are such single points on r²SCAN's lowest structures, scaled to their own volume of Mo: PBEsol (510 eV, lengths × 0.9932) and RPBE (510 eV, lengths × 1.008). Neighbours are an element's atoms up to 1.25 times as far as its nearest. A segregation energy is a form's energy less that of the guest's lowest form in the perfect crystal, so a negative one means that the interface binds it. Whether the guest would dissolve or precipitate isn't tested.", "known_errors": "In our tests on 6 cases at interfaces, twice the area moved the lowest segregation energy by 0.04 eV on average (8% of the mean size, and at most 0.11 eV), and the change in the work of separation by 0.07 eV on average (8% of the mean size, and at most 0.18 eV). Harder searches on other potentials found a form over 0.05 eV lower, in the bulk or at the interface, in none of 20 random cases, and on the faces in 4 of 20. None of those tests had a compound wire or SiO2. ", "lab_check": "Too few measurements could be compared to pass or fail our segregation energies at interfaces. Against the only one, a loosely measured enthalpy at Al's interface with Al₂O₃, r²SCAN bound the guest too weakly, by 57% of the measured size.", "clean_interface": {"method": "r²SCAN", "surface_cells_of_wire_and_partner": [11, 4], "angle_between_their_shortest_lattice_vectors_deg": 7.1, "wire_strain_percent": 0, "partner_principal_strains_percent": [2.4, -3.9], "wire_thickness_A": 13.8, "partner_thickness_A": 10.2, "wire_atoms_in_a_full_layer": 11, "wire_atoms_added_at_the_interface": 4, "wires_outer_layers": [{"atoms": 4, "spacing_from_the_partners_first_layer_A": 0.72}, {"atoms": 11, "spacing_from_the_partners_first_layer_A": 2.68}], "pairs_across_the_interface": {"Mo-Al": {"shortest_A": 2.71, "within_3.3_A": {"pairs_per_nm2": 31.1, "mean_A": 3.03}}, "Mo-O": {"shortest_A": 1.98, "within_2.64_A": {"pairs_per_nm2": 14.2, "mean_A": 2.2}}}, "work_of_separation_J_m2": 2.13, "parted_face": "The faces keep the interface's own arrangement or number of atoms, so they aren't both perfect.", "work_of_adhesion_against_a_perfect_face_J_m2": 1.45, "work_of_parting_one_layer_within_the_wire_J_m2": 5.92, "found_by": "learned potentials' searches over translations and the number of the wire's atoms, with the lowest forms relaxed in r²SCAN. The orientation and termination were chosen, and the interface was kept sharp.", "works_between_the_materials": "They're of this form in a slab with the oxide's far face bare, since a second interface raises them."}, "in_the_perfect_crystal": [{"form": "interstitial", "r²SCAN": {"nearest_site_of_the_clean_cell_A": 1.58, "guest_to_neighbours_A": {"Mo": [1.94, 1.94, 2.18, 2.18, 2.18, 2.18]}, "guest_Voronoi_volume_A3": 9.2, "largest_move_of_the_host_A": 0.37, "guest_Bader_charge_e": -1.55}}, {"form": "in place of Mo", "r²SCAN": {"site_without_the_guest": {"neighbours": "14 Mo at a mean 2.91 Å", "Voronoi_volume_A3": 15.6}, "guest_off_that_site_A": 1.31, "guest_to_neighbours_A": {"Mo": [2.12, 2.12, 2.12, 2.12, 2.12]}, "guest_Voronoi_volume_A3": 13.0, "largest_move_of_the_host_A": 0.28, "guest_Bader_charge_e": -1.35, "above_the_lowest_eV": 1.39}}], "at_the_interface": [{"form": "interstitial, 0.3 Å from the plane", "such_places_per_nm2": 1.3, "r²SCAN": {"nearest_site_of_the_clean_cell_A": 1.95, "guest_to_neighbours_A": {"Al": [2.03], "Mo": [2.13, 2.18, 2.19, 2.22, 2.43], "O": [2.63, 3.0, 3.09]}, "guest_Voronoi_volume_A3": 11.2, "largest_move_of_the_host_A": 0.27, "guest_Bader_charge_e": -1.76, "segregation_energy_eV": -2.0}}, {"form": "interstitial, 0.4 Å from the plane", "such_places_per_nm2": 1.3, "r²SCAN": {"nearest_site_of_the_clean_cell_A": 1.89, "guest_to_neighbours_A": {"Al": [2.05], "Mo": [2.06, 2.07, 2.08, 2.18], "O": [2.76, 2.93, 2.96]}, "guest_Voronoi_volume_A3": 11.2, "largest_move_of_the_host_A": 0.25, "guest_Bader_charge_e": -1.67, "segregation_energy_eV": -1.81}}, {"form": "interstitial, 0.3 Å from the plane", "such_places_per_nm2": 1.3, "r²SCAN": {"nearest_site_of_the_clean_cell_A": 1.79, "guest_to_neighbours_A": {"Mo": [2.07, 2.09, 2.1, 2.1], "Al": [2.39], "O": [2.63, 2.97, 3.21]}, "guest_Voronoi_volume_A3": 12.2, "largest_move_of_the_host_A": 0.3, "guest_Bader_charge_e": -1.45, "segregation_energy_eV": -1.62}}, {"form": "interstitial, 0.4 Å from the plane", "such_places_per_nm2": 1.3, "r²SCAN": {"nearest_site_of_the_clean_cell_A": 1.58, "guest_to_neighbours_A": {"Al": [1.94], "Mo": [2.05, 2.14, 2.14, 2.2]}, "guest_Voronoi_volume_A3": 12.0, "largest_move_of_the_host_A": 0.36, "guest_Bader_charge_e": -1.73, "segregation_energy_eV": -1.58}}, {"form": "interstitial, 0.3 Å from the plane", "such_places_per_nm2": 1.3, "r²SCAN": {"nearest_site_of_the_clean_cell_A": 1.61, "guest_to_neighbours_A": {"Al": [1.94], "Mo": [2.09, 2.21, 2.23, 2.24, 2.4]}, "guest_Voronoi_volume_A3": 11.3, "largest_move_of_the_host_A": 0.37, "guest_Bader_charge_e": -1.76, "segregation_energy_eV": -1.54}}, {"form": "interstitial, 0.4 Å from the plane", "such_places_per_nm2": 1.3, "r²SCAN": {"nearest_site_of_the_clean_cell_A": 1.82, "guest_to_neighbours_A": {"Mo": [2.0, 2.05, 2.1, 2.16], "Al": [2.2]}, "guest_Voronoi_volume_A3": 11.6, "largest_move_of_the_host_A": 0.37, "guest_Bader_charge_e": -1.61, "segregation_energy_eV": -1.38}}], "lowest_form": {"segregation_energy_eV": {"r²SCAN": -2.0, "PBEsol": -1.8, "RPBE": -1.64}, "agreement": "The methods agree on the sign. In r²SCAN, PBEsol and RPBE the interface binds the guest. They span 0.36 eV, or 18% of the largest."}, "cohesion": {"method": "The cell is parted between its two materials by 13 Å of vacuum, with a dipole correction, and relaxed. The change in the work of separation is the guest's energy on the faces less that in its lowest form at the interface (Rice and Wang's measure), so a positive one strengthens it and a negative one embrittles it. This is ideal brittle parting, with no plasticity, and it matters only as far as the guest gathers there. r²SCAN relaxed 6 of the potential's forms on the faces. Places that would also send a loosely bound Mo atom of the face to the perfect crystal aren't counted. The two materials stay joined at the cell's second interface.", "lab_check": "This sort missed its lab check, of the sign of a guest's effect on adhesion. With the guest in the lowest form that counted on either face, r²SCAN (in some cases r²SCAN+rVV10) had the right sign in 12 of 13 cases where it lowers a measured adhesion, and in 6 of 11 where it raises one (3 of 11 before we found values on oxides' faces unsound, and stopped counting them). With the guest kept on the wire's face those were 9 of 13 and 9 of 11. Most of the measurements are loose, and a bare face can be far more reactive than a real one.", "with_the_guest_on_the_face_of_the_wire": {"form": "added, 0.6 Å beneath the outermost plane of the face of Mo, which is only of adatoms, though open to the vacuum", "r²SCAN": {"guest_to_neighbours_A": {"Mo": [2.01, 2.08, 2.14, 2.16]}, "largest_move_of_the_host_A": 0.23, "guest_Bader_charge_e": -1.26, "change_in_work_function_eV": 0.06, "segregation_energy_eV": -1.8}}, "with_the_guest_on_the_face_of_the_other_material": "No value is given. In this cell a guest there can trade electrons with the wire, through the second interface, which it couldn't once they were parted. "}, "structure": {"about": "The lowest form at the interface, relaxed in r²SCAN, in Å, from the guest outwards. The interface is normal to z.", "cell": [[6.367, 5.145, 0.0], [-5.457, 7.718, 0.0], [0.177, 0.092, 24.071]], "atoms": "C 0.00 0.00 0.00; Al -1.22 0.29 1.60; Mo 1.31 -0.95 -1.39; Mo 0.18 1.56 -1.51; Mo 0.47 -2.01 0.73; Mo -1.49 -0.95 -1.35; Mo 1.03 2.09 0.69; O -0.32 -1.00 2.42; O -0.57 1.92 2.23; O 1.80 0.97 2.32; Mo -2.50 1.61 -1.32; Mo -1.51 2.98 0.59; Al 1.22 -0.58 3.28; O 2.14 -1.78 2.31; O -2.79 0.19 2.30; Mo -0.64 0.27 -3.61; Mo 3.05 1.65 -1.30; Mo -0.58 -3.50 -1.24; Mo 3.09 -2.27 0.63; Al 3.50 1.13 1.55; Mo 2.13 0.32 -3.58; O -2.31 -2.56 2.37; Mo 0.29 -2.28 -3.54; O 0.02 -3.70 2.12; Mo 3.98 -0.92 -1.35; Al 0.94 2.13 3.63; Mo 2.13 -3.54 -1.34; Al -0.91 -2.39 3.58; Mo -0.51 4.18 -1.36; O 1.47 3.58 2.19; O 0.36 0.58 4.43; Mo -4.21 -1.02 -1.28; O -2.95 2.85 2.18; Al -3.32 -1.30 3.16; Mo 1.24 2.89 -3.58; O 4.22 -0.33 2.26; Mo -1.53 2.88 -3.59; Mo -2.42 -2.28 -3.54; Mo -3.34 0.28 -3.56; Al -1.57 3.26 3.31; O 0.66 -2.03 4.48; O -1.91 -1.10 4.49; Al 1.05 -4.81 1.09; Al -3.59 1.41 3.48; Mo 3.05 -2.27 -3.56; O -2.07 1.84 4.43; O 2.63 -0.43 4.49; Al 0.68 5.01 1.38; O -0.98 4.73 2.20; Al 3.63 -1.68 3.54; Al -1.23 0.44 5.32; Mo -5.14 1.57 -1.36; O -0.10 3.41 4.43; O -5.06 1.43 2.11; O 2.48 2.49 4.47; Mo 1.22 -1.00 -5.79; Mo 0.29 1.58 -5.80; Al 1.27 -0.68 5.87; O -4.20 -0.11 4.36; Mo -1.52 -1.01 -5.78; Al -0.63 -5.13 3.19; Mo 1.20 -4.84 -3.54; O -1.41 -3.97 4.44; Mo -1.50 -4.83 -3.57; O 3.10 -3.27 4.42; Al 3.34 1.09 5.35; Mo -2.44 1.58 -5.78; Al 1.51 -3.43 5.31; Mo 0.31 5.46 -3.55; O 0.84 -4.97 4.39; O -0.34 -0.78 6.65; Mo 3.03 1.58 -5.78; Al -3.27 -1.31 5.81; Mo -0.61 -3.57 -5.77; Al -1.44 3.21 5.87; O -0.59 1.79 6.59; O 5.22 -1.39 4.39; O 1.94 0.88 6.64; Mo 3.95 -0.99 -5.78; O -2.61 0.25 6.58; Mo 2.12 -3.56 -5.78; Mo -0.61 4.16 -5.79; Mo -4.24 -0.98 -5.77; Al 0.62 4.96 5.30; O 2.12 -2.06 6.67; O -2.43 -2.72 6.62; O 0.14 -3.63 6.64; O 1.48 3.75 6.60; Al -0.55 -5.15 5.81; O 4.21 -0.14 6.64; Mo -5.15 1.58 -5.78; O -3.07 3.11 6.63; Al -1.20 0.37 7.89; Al 0.91 2.13 7.65; Mo -0.61 0.28 -8.01; Al -0.91 -2.39 7.67; O -0.78 4.76 6.59; Mo 2.12 0.28 -8.00; Mo 0.30 -2.29 -8.01; O -5.14 1.18 6.60; Mo 1.20 2.85 -8.00; Al -3.61 1.51 7.64; Mo -1.53 2.85 -8.01; Al 3.67 -1.70 7.67; Al 3.36 1.04 7.93; Mo -2.44 -2.29 -8.01; Mo -3.34 0.28 -8.01; Al 1.56 -3.44 7.93; O 0.29 0.70 8.81; Mo 3.02 -2.30 -8.01; O -1.76 -1.14 8.71; O -2.13 1.67 8.69; O 0.57 -2.23 8.86; O 2.81 -0.45 8.80; Al 0.65 4.89 7.88; O 0.10 3.40 8.72; O 2.38 2.30 8.77; Mo 1.20 -4.86 -8.00; Al 1.19 -0.68 9.36; Mo -1.52 -4.87 -8.00; Mo 0.30 5.42 -8.01; O -1.48 -3.82 8.80; O -4.20 0.10 8.77; O 3.09 -3.10 8.82; Al -1.51 3.18 9.34; Al -3.36 -1.31 9.33; O 1.07 -4.94 8.84; O 5.16 -1.58 8.76; Mo 0.31 1.54 -10.24; Mo 1.21 -1.02 -10.28; Mo -1.51 -1.02 -10.26; Mo -2.47 1.53 -10.18; Al -0.57 -5.21 9.34; Mo 3.01 1.58 -10.21; Mo -0.59 -3.59 -10.22; Mo 3.92 -1.03 -10.22; Mo -0.60 4.15 -10.21; Mo 2.09 -3.58 -10.26; Mo -4.28 -1.02 -10.27; Mo -5.16 1.56 -10.25; Mo -0.42 0.38 11.65; Mo 0.45 -2.24 11.62; Mo 2.35 0.34 11.72; Mo 1.34 2.91 11.63; Mo -3.17 0.37 11.70; Mo -2.26 -2.21 11.75; Mo 3.20 -2.31 11.59; Mo -1.37 2.90 11.91; Mo 1.36 -4.83 11.59; Mo -1.36 -4.76 11.83; Mo 0.41 5.50 11.64"}, "run_times": ["relaxations with the learned potential PET-MAD, which propose the guest's sites, 3 runs (128 to 150 atoms): 87 to 413 s each on 16 vCPUs (AMD EPYC, Intel Xeon).", "r²SCAN relaxation, 17 runs (128 to 151 atoms): 162 to 859 s each on 8 vCPUs (AMD EPYC, Intel Xeon).", "r²SCAN single point, with a search for lower electronic states, in the DFT code, 4 runs (128 to 151 atoms): 34 to 63 s each on one H200.", "r²SCAN single point, with a search for lower electronic states, in the DFT code (128 atoms): 39 s on one H100.", "PBEsol stresses of the perfect crystal, for its lattice, in the DFT code (1 atoms): 5 s on 16 vCPUs (AMD EPYC).", "PBEsol single point, with a search for lower electronic states, in the DFT code, 6 runs (128 to 151 atoms): 23 to 36 s each on one H200.", "RPBE stresses of the perfect crystal, for its lattice, in the DFT code (1 atoms): 4 s on 16 vCPUs (AMD EPYC).", "RPBE single point, with a search for lower electronic states, in the DFT code, 6 runs (128 to 151 atoms): 20 to 36 s each on one H200.", "r²SCAN single point, with a search for lower electronic states, in the DFT code, 8 runs (150 to 151 atoms): 499 to 3,004 s each on 16 vCPUs (AMD EPYC, Intel Xeon).", "r²SCAN relaxation (150 atoms): 20 s on one H200.", "r²SCAN relaxation, 3 runs (149 to 151 atoms): 288 to 388 s each on 16 vCPUs (AMD EPYC).", "r²SCAN relaxation, 2 runs (151 atoms): 17 to 21 s each on one H100."]}